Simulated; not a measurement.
{"material": "amorphous Ge₄₁Si₂₅Se₂₉S₅", "family": "infrared chalcogenide glasses", "design": {"base": "Ge", "second": "Se", "second_percent": 29, "third": "Si", "third_percent": 25, "fourth": "S", "fourth_percent": 5}, "nominal_atomic_percent": {"Ge": 41.0, "S": 5.0, "Se": 29.0, "Si": 25.0}, "method": "One cell of this glass, which learned potentials quenched from the melt and DFT then relaxed. One cell's values scatter about the glass's. The melts were cooled under a load, which was chosen to bring six trial glasses near their measured densities. So fast a quench leaves more disorder than a real glass has, and the composition may really crystallise or unmix. VASP then calculated the cells in r²SCAN+rVV10 at one k-point, without spin. A cell counts as relaxed if no force is over 0.15 eV/Å. A learned potential proposes how the ions follow a strain or a field, and directions in which it slides are pinned. That can leave one cell's modulus a fifth too high. The moduli are Voigt's averages, an upper bound. Neighbours are counted within 0.4 Å of the sum of their covalent radii but not across four-membered rings, and their means are over the atoms. The mean bond length averages each kind of bond's median. The formation energy is from the elements' crystals and molecules, whose runs had their own cutoff and k-meshes, with no correction. The electrons' responses are plain r²SCAN's. The spectrum is of independent electrons on a finer mesh, with the empty bands raised by HSE06's shift. Tauc's line is fitted where α is 100,000 to 400,000 per cm. The index is at 1550 nm, from that spectrum alone. The index leaves out the defects' absorption, below the Tauc gap or under 0.25 eV in r²SCAN. A nearly gapless cell's index can be a fifth from the others'.", "check_against_measurements": {"summary": "Against measurements on chalcogenide films and glasses, this method's mean error, and its root-mean-square error in a change, were: density 3% low and 4% (32 cases, and 1 with no value); Young's modulus 14% low and 20% (32 cases); index 7% high and 11% (18 cases); dielectric constant κ 4% high and 24% (8 cases, and 2 with no value); Tauc gap 22% low and 29% (27 cases). Over amorphous materials of all sorts, they were 1% high and 2% for 50 bond lengths, and 1% high and 13% for 53 coordination numbers. Between like materials the Tauc gap did no better than predicting no change. There were too few cases to judge dielectric constant κ. No formation energy or thermal conductivity was compared.", "properties": {"density": {"bar": "met", "least_change_taken_as_resolved": "10%"}, "Young's modulus": {"bar": "missed, with an error in a change of 20%, against a bar of 13% and 44% for predicting no change", "least_change_taken_as_resolved": "22%"}, "refractive index": {"bar": "missed, with an error in a change of 11%, against a bar of 3.5% and 22% for predicting no change", "least_change_taken_as_resolved": "13%"}, "mean bond length": {"bar": "missed, with an error in a change of 2.7% among films, against a bar of 2% and 22% for predicting no change", "least_change_taken_as_resolved": "4%"}, "mean coordination number": {"bar": "missed, with an error in a change of 13% (15% among films), against a bar of 10% and 69% for predicting no change", "least_change_taken_as_resolved": "17%"}}, "failed": {"Tauc gap, between like materials": "an error in a change of 29%, against a bar of 9% and 24% for predicting no change"}}, "atoms_in_the_cell": {"Ge": 41, "S": 5, "Se": 29, "Si": 25}, "density_g_per_cm3": 4.196, "youngs_modulus_gpa": 52.857, "mean_coordination": 3.28, "mean_bond_length_angstrom": 2.403, "formation_energy_ev_per_atom": -0.057, "static_dielectric_constant": 16.015, "refractive_index": 3.681, "tauc_gap_ev": 0.926, "bulk_modulus_gpa": 35.77, "shear_modulus_gpa": 21.08, "electronic_dielectric_constant": 11.69, "hse06_gap_between_levels_at_gamma_ev": 1.064, "failures": [], "structure_from_the_learned_potential": {"cubic_cell_side_angstrom": 13.5, "positions_angstrom": {"Ge": [[7.654, 0.456, 8.902], [0.583, 12.698, 4.414], [6.636, 10.468, 4.143], [9.358, 1.364, 1.678], [5.483, 10.167, 1.964], [10.794, 4.454, 5.322], [4.231, 2.508, 9.994], [2.623, 3.444, 11.566], [3.417, 11.44, 1.408], [8.05, 11.655, 9.81], [7.985, 8.496, 5.011], [10.511, 11.138, 3.087], [4.175, 7.467, 11.196], [12.99, 0.79, 2.731], [3.68, 13.195, 13.103], [6.175, 8.921, 11.51], [4.785, 4.496, 8.62], [7.686, 12.095, 13.058], [11.94, 5.06, 0.808], [0.835, 1.357, 6.061], [5.44, 10.938, 10.314], [6.656, 4.816, 11.756], [2.354, 9.056, 11.726], [5.678, 10.355, 7.815], [11.922, 11.626, 5.049], [3.363, 2.174, 0.013], [12.889, 2.679, 0.981], [8.534, 6.279, 12.342], [9.344, 2.654, 13.092], [4.279, 5.271, 12.216], [4.298, 2.923, 6.764], [8.669, 7.875, 0.711], [1.765, 3.15, 1.585], [10.436, 4.734, 12.401], [11.201, 6.005, 3.1], [7.093, 9.763, 0.143], [1.04, 5.566, 11.055], [4.385, 5.512, 1.175], [1.949, 9.619, 0.625], [2.162, 5.594, 2.325], [2.365, 3.256, 5.297]], "S": [[4.689, 7.843, 1.891], [6.002, 4.19, 2.053], [3.701, 12.619, 5.274], [5.767, 0.671, 2.029], [6.023, 7.271, 5.519]], "Se": [[13.179, 8.568, 6.859], [2.498, 10.492, 8.235], [10.863, 8.537, 0.004], [0.231, 8.637, 10.652], [11.128, 13.116, 1.703], [10.146, 9.154, 10.268], [9.605, 6.973, 7.405], [3.511, 1.145, 8.148], [9.845, 12.423, 11.883], [12.763, 1.469, 12.321], [7.151, 4.711, 9.207], [12.609, 7.973, 3.374], [8.225, 10.664, 7.341], [12.134, 1.969, 4.845], [2.096, 6.676, 7.972], [8.832, 6.786, 2.863], [12.841, 4.991, 6.636], [0.458, 6.096, 13.433], [2.072, 12.804, 11.292], [2.675, 1.865, 3.388], [8.882, 2.331, 3.783], [2.349, 5.547, 4.706], [9.952, 3.273, 8.144], [12.391, 11.757, 8.833], [2.524, 9.308, 4.336], [13.293, 1.71, 8.532], [6.187, 2.291, 5.525], [13.409, 10.816, 0.997], [12.23, 4.964, 10.331]], "Si": [[2.554, 8.072, 2.358], [8.228, 7.931, 10.666], [8.304, 12.023, 3.501], [5.616, 2.473, 0.8], [10.523, 1.163, 11.715], [7.661, 13.243, 1.627], [5.822, 7.901, 7.54], [5.633, 11.882, 5.85], [12.146, 3.763, 8.386], [3.05, 10.941, 10.437], [6.956, 0.372, 6.513], [9.857, 1.306, 9.399], [2.618, 11.548, 3.716], [7.675, 6.955, 8.65], [4.188, 6.826, 8.847], [1.146, 8.668, 8.567], [11.777, 9.454, 1.853], [10.958, 0.146, 5.826], [9.917, 9.193, 7.99], [5.746, 12.82, 11.791], [11.785, 10.347, 7.097], [8.781, 0.311, 5.002], [6.225, 1.299, 10.658], [7.067, 2.572, 12.433], [11.478, 0.247, 8.116]]}}, "structure_relaxed_by_dft": {"cubic_cell_side_angstrom": 13.437, "positions_angstrom": {"Ge": [[7.745, 0.392, 9.088], [0.597, 12.794, 4.361], [6.567, 10.374, 4.167], [9.248, 1.269, 1.628], [5.408, 10.067, 1.987], [10.601, 4.224, 5.1], [4.249, 2.566, 9.969], [2.586, 3.463, 11.507], [3.368, 11.367, 1.4], [8.595, 11.758, 10.522], [8.043, 8.398, 4.946], [10.416, 11.072, 3.062], [4.158, 7.447, 11.112], [12.873, 0.793, 2.662], [3.465, 13.095, 12.987], [6.139, 8.935, 11.415], [4.78, 4.514, 8.551], [7.567, 12.007, 12.867], [11.671, 4.999, 0.59], [1.242, 0.973, 6.585], [5.362, 10.956, 10.239], [6.668, 4.808, 11.713], [2.348, 9.025, 11.706], [5.865, 10.353, 7.844], [11.906, 11.575, 4.941], [3.256, 2.121, 0.005], [12.747, 2.72, 1.019], [8.587, 6.204, 12.301], [9.37, 2.645, 13.074], [4.305, 5.262, 12.138], [4.281, 2.977, 6.677], [8.508, 7.827, 0.697], [1.687, 3.106, 1.6], [10.459, 4.595, 11.879], [10.973, 5.802, 2.924], [6.937, 9.727, 0.16], [1.149, 5.644, 11.075], [4.352, 5.515, 1.155], [1.93, 9.5, 0.675], [2.109, 5.493, 2.263], [2.18, 3.071, 5.365]], "S": [[4.686, 7.708, 2.152], [5.859, 4.12, 2.109], [3.623, 12.502, 5.31], [5.675, 0.634, 2.06], [6.039, 7.185, 5.554]], "Se": [[13.072, 8.483, 6.821], [2.441, 10.312, 8.206], [10.735, 8.438, 0.028], [0.183, 8.595, 10.707], [11.04, 13.012, 1.615], [10.164, 9.106, 10.244], [9.559, 7.009, 7.331], [3.592, 1.118, 8.115], [10.816, 12.415, 11.514], [12.88, 1.811, 12.21], [7.134, 4.693, 9.163], [12.328, 7.797, 3.419], [8.276, 10.715, 7.254], [12.124, 2.019, 4.745], [2.006, 6.533, 8.015], [8.578, 6.624, 2.809], [12.656, 5.011, 6.307], [0.377, 6.074, 0.074], [1.874, 12.736, 11.163], [2.617, 1.809, 3.371], [8.717, 2.267, 3.712], [2.113, 5.36, 4.662], [9.891, 3.38, 8.065], [12.523, 11.828, 8.586], [2.413, 9.231, 4.367], [13.213, 1.911, 8.545], [6.371, 2.366, 5.789], [13.305, 10.672, 0.992], [12.375, 5.5, 9.856]], "Si": [[2.529, 7.966, 2.427], [8.218, 7.897, 10.662], [8.205, 11.957, 3.435], [5.537, 2.416, 0.809], [10.661, 1.217, 11.628], [7.535, 13.113, 1.522], [5.812, 7.902, 7.528], [5.583, 11.817, 5.894], [12.09, 3.973, 8.206], [2.976, 10.895, 10.373], [6.976, 0.316, 6.651], [9.88, 1.451, 9.374], [2.523, 11.466, 3.688], [7.658, 6.952, 8.638], [4.133, 6.818, 8.776], [1.036, 8.551, 8.579], [11.65, 9.339, 1.873], [10.94, 0.216, 5.707], [9.881, 9.239, 7.965], [5.573, 12.778, 11.792], [11.761, 10.346, 7.001], [8.7, 0.288, 4.972], [6.172, 1.299, 10.671], [7.056, 2.542, 12.434], [11.45, 0.368, 8.015]]}}, "run_times": ["melt and quench on a learned NEP in LAMMPS, and an anneal on PET-MAD-S 1.6, 6 runs (100 atoms): 928 to 1,467 s each on 4 vCPUs (AMD EPYC, Intel Xeon).", "r²SCAN+rVV10 relaxation in VASP, 6 runs (100 atoms): 349 to 1,854 s each on 16 vCPUs (AMD EPYC).", "r²SCAN response to a field in VASP, 3 runs (100 atoms): 1,053 to 2,413 s each on 16 vCPUs (AMD EPYC, Intel Xeon).", "r²SCAN+rVV10 force constants in VASP, 3 runs (100 atoms): 621 to 659 s each on 16 vCPUs (AMD EPYC).", "r²SCAN+rVV10 elastic constants in VASP, 6 runs (100 atoms): 591 to 1,026 s each on 16 vCPUs (AMD EPYC, Intel Xeon).", "HSE06 levels in VASP, 4 runs (100 atoms): 116 to 232 s each on 16 vCPUs (AMD EPYC).", "r²SCAN optical spectrum in VASP, 4 runs (100 atoms): 355 to 724 s each on 16 vCPUs (AMD EPYC).", "r²SCAN response to a field in VASP, with no result: 179 s on 16 vCPUs (Intel Xeon)."]}